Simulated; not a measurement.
{"formula": "Sr3ZnO", "space_group": "Pm-3m", "property": "electric field gradients and quadrupole couplings", "method": {"name": "r²SCAN+rVV10", "program": "dft", "known_error": "In our tests on 74 crystals, none a known magnet or with a U, 83 quadrupole couplings lay typically 10% from the measured ones, but small ones can be far off, and in four salts with nearly degenerate d orbitals Fe's Mössbauer splittings were mostly 1.6 to 3 times too large."}, "notes": ["The gradients are for atoms at rest. Vzz is the tensor's principal value of largest size. A coupling is the size of eQVzz/h, for the isotope's tabulated quadrupole moment Q (Stone, IAEA, INDC(NDS)-0833, 2021).", "The gradients are those of the magnetic state, whose order, uneven filling of the orbitals or slight distortion can give a site a gradient or an asymmetry that the structure's symmetry forbids. Where it makes a site's atoms differ, the largest is given. An NQR line leaves out the hyperfine field of that order, which would split it."], "caution": "Some of these results are doubtful; see the notes after them.", "structure": {"cell": {"a": 5.134}, "sites": [["Sr", "3c", 0, 0.5, 0.5], ["Zn", "1a", 0, 0, 0], ["O", "1b", 0.5, 0.5, 0.5]], "relaxed_in": "r²SCAN+rVV10", "starting_structure": "a calculated one from the Alexandria database"}, "values": {"sites": {"Sr": {"Vzz_1e21_V_per_m2": -8.63, "asymmetry": 0.03, "Vzz_axis": "along ⟨100⟩ (towards a neighbouring O)", "isotope": "87Sr", "quadrupole_coupling_size_MHz": 63.6, "highest_NQR_line_MHz": 10.6}, "Zn": {"Vzz_1e21_V_per_m2": 0.68, "asymmetry": 0.0, "isotope": "67Zn", "quadrupole_coupling_size_MHz": 2.0, "highest_NQR_line_MHz": 0.599}, "O": {"Vzz_1e21_V_per_m2": -0.07, "asymmetry": 0.0, "isotope": "17O", "quadrupole_coupling_size_MHz": 0.045, "highest_NQR_line_MHz": 0.014}}}, "ground_state": {"method": "r²SCAN+rVV10", "program": "dft", "energy_above_hull_meV_per_atom": 70, "magnetic_order": "antiferromagnetic"}, "notes_on_the_results": {"notes": ["Among the atoms of Sr, Vzz lies along 3 different directions.", "At Zn and O, a coarser mesh of k-points may change the gradient by up to a quarter, or by 0.04 × 10²¹ V/m² where it is small.", "The remaining notes are on the crystal's structure and ground state.", "Only some starts reach its moments, and DFT often gives such a metal moments that the real one lacks, so this one's may not be real."]}, "run_times": {"this_property": ["r²SCAN+rVV10 single point with electric field gradients, 2 runs (10 atoms, spin-polarised): 31 s (810 k-points) and 46 s (1,440 k-points) on 16 vCPUs (AMD EPYC)."]}}